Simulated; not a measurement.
{"formula": "CaLaIn2", "space_group": "I4/mmm", "property": "Bader charges", "method": {"name": "r²SCAN, with Bader's analysis of the density", "program": "our DFT code", "known_error": "In our tests on over 100 crystals, our DFT code's and VASP's mean charges of an element differed by 0.01 e in the median, and by about 0.3 e at most, in perchlorates, where our DFT code's match a calculation with all the electrons."}, "notes": ["A Bader charge is not an oxidation state: in a salt it's usually smaller, and in an alloy it also counts how the atoms share the space.", "Our own script averages the atoms' charges, and gives any maximum of the density on a bond between two like atoms of a non-metal or metalloid to those atoms.", "Electrons between the atoms, as in an electride, count as an atom's unless the density has a maximum there."], "values": {"mean_charges_e": {"Ca": 1.29, "La": 1.23, "In": -1.26}, "mean_basin_volumes_Å3": {"Ca": 16.2, "La": 26.7, "In": 37.7}}, "structure": {"cell": {"a": 7.29, "c": 8.902}, "sites": [["Ca", "4e", 0, 0, 0.2012], ["La", "4d", 0, 0.5, 0.25], ["In", "8h", 0.2898, 0.2898, 0]], "relaxed_in": "r²SCAN", "starting_structure": "a calculated one, made by putting other elements into a structure from the Materials Project or the Crystallography Open Database and relaxing it with the learned potential PET-OMat"}, "ground_state": {"method": "r²SCAN", "program": "our DFT code", "energy_above_hull_meV_per_atom": 0, "magnetic_order": "none"}, "run_times": {"this_property": ["Our DFT code, r²SCAN single point with Bader charges (8 atoms, 384 k-points): 21 s on 4 vCPUs (AMD EPYC)."]}}